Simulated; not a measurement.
{"formula": "Mn5SiC", "space_group": "Cmcm", "property": "electric field gradients and quadrupole couplings", "method": {"name": "r²SCAN", "program": "dft", "known_error": "In our tests on 74 crystals, none a known magnet or with a U, 83 quadrupole couplings lay typically 10% from the measured ones, but small ones can be far off, and in four salts with nearly degenerate d orbitals Fe's Mössbauer splittings were mostly 1.6 to 3 times too large."}, "notes": ["The gradients are for atoms at rest. Vzz is the tensor's principal value of largest size. A coupling is the size of eQVzz/h, for the isotope's tabulated quadrupole moment Q (Stone, IAEA, INDC(NDS)-0833, 2021). A site's number counts its element's sites in the structure's order.", "The gradients are those of the magnetic state, whose order, uneven filling of the orbitals or slight distortion can give a site a gradient or an asymmetry that the structure's symmetry forbids. Where it makes a site's atoms differ, the largest is given. An NQR line leaves out the hyperfine field of that order, which would split it.", "The remaining notes are on the crystal's structure and ground state.", "r²SCAN can give a metal moments that are too large, or that the real one lacks, and can choose the wrong order.", "r²SCAN's large moments on Mn made several metals' volumes over 5% too large in our tests."], "caution": "Some of these results are doubtful; see the notes after them.", "structure": {"cell": {"a": 10.192, "b": 8.13, "c": 7.548}, "sites": [["Mn", "4c", 0, 0.0425, 0.25], ["Mn", "4c", 0, 0.6364, 0.25], ["Mn", "8e", 0.3767, 0, 0], ["Mn", "8g", 0.1244, 0.3197, 0.25], ["Mn", "16h", 0.1475, 0.1628, 0.5595], ["Si", "8g", 0.2487, 0.0785, 0.25], ["C", "8f", 0, 0.3124, 0.0436]], "relaxed_in": "r²SCAN", "starting_structure": "a measured one from the Crystallography Open Database"}, "values": {"sites": {"Mn1": {"Vzz_1e21_V_per_m2": 3.72, "asymmetry": 0.44, "Vzz_axis": "along c", "isotope": "55Mn", "quadrupole_coupling_size_MHz": 29.7, "highest_NQR_line_MHz": 8.6}, "Mn2": {"Vzz_1e21_V_per_m2": 1.47, "asymmetry": 0.64, "Vzz_axis": "along b", "isotope": "55Mn", "quadrupole_coupling_size_MHz": 11.8, "highest_NQR_line_MHz": 3.3}, "Mn3": {"Vzz_1e21_V_per_m2": 3.21, "asymmetry": 0.82, "Vzz_axis": "at 72° to its shortest bond (to C)", "isotope": "55Mn", "quadrupole_coupling_size_MHz": 25.6, "highest_NQR_line_MHz": 6.97}, "Mn4": {"Vzz_1e21_V_per_m2": -4.62, "asymmetry": 0.35, "Vzz_axis": "along c", "isotope": "55Mn", "quadrupole_coupling_size_MHz": 36.9, "highest_NQR_line_MHz": 10.8}, "Mn5": {"Vzz_1e21_V_per_m2": -3.13, "asymmetry": 0.94, "Vzz_axis": "towards a neighbouring C", "isotope": "55Mn", "quadrupole_coupling_size_MHz": 25.0, "highest_NQR_line_MHz": 6.67}, "Si": {"Vzz_1e21_V_per_m2": 2.97, "asymmetry": 0.87}, "C": {"Vzz_1e21_V_per_m2": -0.65, "asymmetry": 0.95}}}, "ground_state": {"method": "r²SCAN", "program": "dft", "energy_above_hull_meV_per_atom": 15, "magnetic_order": "ferrimagnetic"}, "notes_on_the_results": {"notes": ["By Löwdin's projections, Mn1's d orbitals hold 5.55 electrons, and dxy + dx²−y² − (dxz + dyz)/2 − dz² is +0.04, with z along the axis of Vzz; Mn3's d orbitals hold 5.96 electrons, and dxy + dx²−y² − (dxz + dyz)/2 − dz² is −0.03, with z along the axis of Vzz; Mn4's d orbitals hold 5.97 electrons, and dxy + dx²−y² − (dxz + dyz)/2 − dz² is −0.04, with z along the axis of Vzz. These counts move charge from anions to cations, so they compare only between sites with like neighbours, and to about 0.03 electron. A positive imbalance makes Vzz more positive, but uneven p orbitals, which aren't counted, often outweigh it.", "At Si and C, a coarser mesh of k-points may change the gradient by up to a quarter, or by 0.04 × 10²¹ V/m² where it is small.", "Where the asymmetry is near 1, Vzz's sign and axis say little.", "The remaining notes are on the crystal's structure and ground state.", "The crystal's relaxation began in space group Cmc2_1 with 28 atoms in the primitive cell, and ended within 0.03 Å of the higher symmetry of space group Cmcm."]}, "run_times": {"this_property": ["r²SCAN single point with electric field gradients, 2 runs (28 atoms, spin-polarised): 2.9 min (192 k-points) and 6.8 min (360 k-points) on 16 vCPUs (AMD EPYC).", "r²SCAN single point (28 atoms, 300 k-points, spin-polarised): 4.5 min on 16 vCPUs (AMD EPYC).", "Together these used 3.8 vCPU-hours."]}}